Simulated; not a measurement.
{"formula": "Co2ScSnO6", "space_group": "R3", "property": "relaxed structure and formation energy", "method": {"name": "r²SCAN+U (U = 2.3 eV on Co)", "program": "dft", "known_error": "On oxides and halides with a U in our tests, it missed measured formation enthalpies by 0.03 eV per atom and volumes by 1% on average. Its competing phases and elements may have used any of our builds. Put on one zero, their energies agreed within 0.13 meV per atom in nine of ten, but about one magnetic run in fifty ended in another state."}, "notes": ["A learned potential took the relaxation's first steps, and DFT finished it. No distortion of lower symmetry was looked for, except any that an order of spins or orbitals brings, so the crystal may be unstable against one.", "The values with spin–orbit coupling rest on a further run, with no atom moved and the spins started along c. All the others leave it out.", "The hull is built from a list of measured and predicted phases of these elements, in the same method. Most of those were relaxed by a learned potential and then loosely by DFT, which in a few left the potential's cell as it was.", "The energies of the metals with a U, and of O₂, F₂ and Cl₂, each have a shift that is fitted to measured formation enthalpies.", "A label such as Co1 counts that element's sites, in the structure's order.", "Our list of phases has no other structure of this formula, so none was compared.", "In our tests on oxides, the gap in r²SCAN with a U missed measured ones by 0.5 eV on average, and was about as often too wide as too narrow.", "r²SCAN+U can choose the wrong magnetic order, or give one to a crystal that really has none."], "caution": "Some of these results are doubtful; see the notes after them.", "values": {"formation_energy_eV_per_atom": -2.093, "energy_above_hull_meV_per_atom": 65, "band_gap_eV": 2.6, "gap_is_direct": false, "least_direct_gap_eV": 2.81, "density_g_per_cm3": 5.85, "volume_Å3_per_atom": 10.71, "magnetic_order": "ferromagnetic", "kind_of_order_is_decided_in_this_method": true, "net_moment_μB_per_formula_unit": 3.0, "formation_energy_with_spin_orbit_eV_per_atom": -2.091, "band_gap_with_spin_orbit_eV": 2.59, "dimensions_of_bonding": 3, "is_polar": true, "nearest_neighbours_Å": {"Co–O": 1.95, "Sn–O": 2.04, "Sc–O": 2.05}, "neighbours": {"Co1": "6 O at 1.95 Å [CoO₆ octahedron, angles 84 to 96°]", "Co2": "6 O (3 at 2.02 and 3 at 2.26 Å) [CoO₆ octahedron, uneven bonds, angles 77 to 104°]", "Sc": "6 O (3 at 2.05 and 3 at 2.19 Å) [ScO₆ octahedron, angles 73 to 105°]", "Sn": "6 O (3 at 2.04 and 3 at 2.10 Å) [SnO₆ octahedron, angles 80 to 102°]", "O1": "2 Co at 1.95 and 2.02 Å, 1 Sn at 2.04 Å and 1 Sc at 2.19 Å", "O2": "2 Co at 1.95 and 2.26 Å, 1 Sc at 2.05 Å and 1 Sn at 2.10 Å"}, "shortest_distances_of_other_pairs_Å": {"Co–Sc": 2.83, "Co–Sn": 2.92, "Co–Co": 3.63, "Sc–Sn": 3.68}, "lowest_mixture_of_other_formulas": [{"formula": "Co3O4", "space_group": "Fd-3m", "share_of_atoms": 0.35, "formation_energy_eV_per_atom": -1.309, "structure_is_from": "the Materials Project"}, {"formula": "SnO2", "space_group": "P4_2/mnm", "share_of_atoms": 0.3, "formation_energy_eV_per_atom": -1.968, "structure_is_from": "the Materials Project"}, {"formula": "Sc2O3", "space_group": "Ia-3", "share_of_atoms": 0.25, "formation_energy_eV_per_atom": -3.946, "structure_is_from": "the Materials Project"}, {"formula": "CoO", "space_group": "P6_3mc", "share_of_atoms": 0.1, "formation_energy_eV_per_atom": -1.233, "structure_is_from": "the Materials Project"}], "energy_above_that_mixture_meV_per_atom": 65}, "structure": {"cell": {"a": 5.152, "c": 13.982}, "sites": [["Co", "3a", 0, 0, 0], ["Co", "3a", 0, 0, 0.4823], ["Sc", "3a", 0, 0, 0.2022], ["Sn", "3a", 0, 0, 0.691], ["O", "9b", -0.0005, 0.2922, 0.0882], ["O", "9b", 0.0069, 0.6392, 0.262]], "relaxed_in": "r²SCAN+U (U = 2.3 eV on Co)", "before_relaxation": {"source": "a calculated one from the Alexandria database", "space_group": "R3", "cell": {"a": 5.199, "c": 14.086}, "sites": [["Co", "3a", 0, 0, 0], ["Co", "3a", 0, 0, 0.4831], ["Sc", "3a", 0, 0, 0.2026], ["Sn", "3a", 0, 0, 0.6918], ["O", "9b", 0.0019, 0.2922, 0.0886], ["O", "9b", 0.0059, 0.6383, 0.262]]}}, "notes_on_the_results": {"notes": ["Through its 6 O, Co1 shares a face with 1 Sc, edges with 3 Sn, and corners with 6 Co (Co–O–Co 132 to 139°) and 3 Sc. Through its 6 O, Co2 shares a face with 1 Sn, edges with 3 Sc, and corners with 6 Co (Co–O–Co 132 to 139°) and 3 Sn. Through its 6 O, Sc shares a face with 1 Co, edges with 3 Co, and corners with 3 Co and 6 Sn. Through its 6 O, Sn shares a face with 1 Co, edges with 3 Co, and corners with 3 Co and 6 Sc.", "The formation energy is relative to Co's fitted energy, hcp Sc (ferromagnetic in r²SCAN, unlike the real metal; the moments lower that metal by about 40 meV per Sc atom), grey Sn and O₂'s fitted energy.", "The CoO in the mixture lies 4 meV per atom below its usual form, which is in space group Fm-3m (COD 1533087).", "Occupations of the d shells' natural orbitals, out of 1 for each spin, with U = 2.3 eV on Co: Co1, majority 1.00 × 2, 0.99, 0.33 × 2 and minority 0.99 × 3, 0.30 × 2; Co2, majority 1.00 × 3, 0.99 × 2 and minority 0.99 × 2, 0.12 × 2, 0.04.", "The electrons with a U may settle in several states, and this is the lowest that a search found in this cell.", "The band gap is indirect, from the zone-boundary point k = (0.5, 0, 0.5) to the zone-boundary point k = (0, 0.5, 1). Both edges of the gap belong to the majority spin. The least direct gap within one spin lies at the zone-boundary point k = (0.5, 0, 0.5). Here k is in the reciprocal axes of the conventional cell."]}, "run_times": {"relaxation_and_ground_state": ["The learned potential PET-OMat, first guess at the structure, which DFT may not use (10 atoms): 9 s on 4 vCPUs (AMD EPYC).", "r²SCAN+U single point, 18 runs: from 5 s (10 atoms, 4×4×4 k-mesh, light settings) to 87 s (20 atoms, 32 k-points, spin-polarised, light settings) on 4 vCPUs (AMD EPYC), summing to 8.7 min.", "r²SCAN+U single point, 7 runs (spin-polarised): from 7 s (20 atoms, 98 k-points, light settings) to 4.8 min (40 atoms, 128 k-points) on 16 vCPUs, summing to 8.7 min.", "r²SCAN+U search for the lowest filling of the orbitals, 3 runs (10 atoms, spin-polarised, light settings): from 12 s (3×3×3 k-mesh) to 2.1 min (25 k-points) on 4 vCPUs (AMD EPYC), summing to 3.5 min.", "r²SCAN+U relaxation, 3 runs (spin-polarised): from 9 s (10 atoms, 98 k-points, 6 steps) to 79 s (40 atoms, 24 k-points, 4 steps) on 16 vCPUs (AMD EPYC), summing to 2.1 min.", "r²SCAN+U single point with band energies, 3 runs (10 atoms, 8×8×8 k-mesh, spin-polarised): from 11 s (bands at 15 k-points) to 19 s (bands at 91 k-points) on 16 vCPUs (AMD EPYC), summing to 45 s.", "r²SCAN+U single point with band energies (10 atoms, 4×4×4 k-mesh, bands at 17 k-points, spin-polarised): 15 s on 4 vCPUs (AMD EPYC).", "r²SCAN+U+SOC single point with band energies (10 atoms, 4×4×4 k-mesh, bands at 17 k-points): 37 s on 4 vCPUs (AMD EPYC).", "Together these used 4.0 vCPU-hours."]}}